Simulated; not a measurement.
{"molecule": "BCl2", "what": "The cross section and rate for the ionisation of boron dichloride by electrons, with its polarisability, in the gas", "formula": "BCl2", "about": "Each species is calculated as one molecule in vacuum, in its lowest form found. Molecules are chosen to fill series, and some have never been made.", "series": ["The ions of MCl2, in the gas", "The ions of BClX, in the gas", "The ions of BX2, in the gas", "The ions of BH₂₋ₙClₙ, in the gas", "The ions of BMe₂₋ₙClₙ, in the gas", "The ions of BEt₂₋ₙClₙ, in the gas", "The ions of BF₂₋ₙClₙ, in the gas", "The ions of BClₙ, in the gas", "The ions of BCl₂₋ₙBrₙ, in the gas", "The ions of BCl₂₋ₙIₙ, in the gas", "The ions of BCl₂₋ₙ(NH2)ₙ, in the gas", "The ions of BCl₂₋ₙ(NMe2)ₙ, in the gas", "The ions of BCl₂₋ₙ(OH)ₙ, in the gas", "The ions of BCl₂₋ₙ(OMe)ₙ, in the gas", "The ions of BCl₂₋ₙ(OEt)ₙ, in the gas", "The ions of BCl₂₋ₙ(OiPr)ₙ, in the gas"], "method": {"structure": "The lowest form found of the neutral, a doublet, from starts that the learned potential OrbMol-v2 proposed. It was relaxed in ωB97X-D3(BJ), in PySCF.", "cross_section": "The binary-encounter-Bethe (BEB) model of Kim and Rudd (Phys. Rev. A 50, 3954), a formula with no fitted constant, on the binding and kinetic energies of Hartree–Fock orbitals from PySCF 2.15.1. Those are in def2-TZVP. The level with the largest share (96%) of the orbital that ωB97X-D3(BJ)'s ion lacks is moved to ωB97M-V's vertical ionisation energy, as is any that lies above that, and the others keep Hartree–Fock's energies, which are often too deep. The rates depend strongly on those levels, so they're rougher than the peak. It's the total over all the ions that a collision gives, but leaves out excitation followed by autoionisation. Orbitals of like energies are listed together. Atoms beyond Ne have that basis uncontracted, and SBKJC core potentials, after Huo and Kim (Chem. Phys. Lett. 319, 576). Ionisation from those cores is left out.", "on_G₀W₀'s_levels": "The same sum, on ωB97X-D3(BJ)'s orbitals in that basis, with their binding energies from PySCF's G₀W₀ (density-fitted, by analytic continuation), and with no level moved. Each estimates a band of the photoelectron spectrum, without spin–orbit coupling, though beyond about 20 eV a real band often breaks up into satellites. Levels that DFT puts deeper than 40 eV only keep DFT's energies, and are marked so. A level's make-up is Löwdin's, in the free atoms' orbitals. Each spin has levels of its own, which only roughly stand for the ion's multiplets.", "dipole_and_polarisability": "ωB97M-V without its VV10 term, in PySCF, with all electrons in x2c-TZVPPall and diffuse functions. The polarisability is the electronic part alone, from the dipole in small static fields."}, "checks_against_measurements": ["On 13 measured peak cross sections of main-group molecules (etchants, CO2 and halides of Si, Ga, Ge and Sn), BEB on Hartree–Fock's levels is off by a mean of 1.54 Å² (20.6%), and it misses the limits that were set beforehand (20% in values, 50% in their differences, and 85% of those with the right sign). Its mean signed error is -9.8%, and its largest is 3.71 Å². Its differences between related molecules are 38% off, and 10 of the 11 that are clearly not zero have the right sign. On those 13, BEB on G₀W₀'s levels is off by 22.7%, and misses the limits too. On 7 more (alcohols, oxides of nitrogen and C2H2), which are too few to judge, the two are off by 12.5% and 20.6%, or 16.1% and 19.5% with a rough value for SiMe4.", "The rates, and the cross sections away from the peak, aren't checked.", "On 240 measured photoelectron bands up to 20 eV, of 50 small closed-shell molecules with no metal (matched in order), G₀W₀ is off by a mean of 0.24 eV (1.6%) and at most 1.0 eV, which passes the limit of 3% that was set beforehand. On 58 measured first bands of closed shells, many with heavy atoms, G₀W₀ is off by a mean of 0.15 eV (1.3%) and at most 0.5 eV, which passes the limit of 3% that was set beforehand. Radicals' aren't checked.", "On 16 measured polarisabilities (of hydrides, halides, three metallocenes and OsO4), ωB97M-V is off by a mean of 0.31 Å³ (3.6%), which passes the limit of 6% that was set beforehand, as do its trends. It had no case like this one, so this counts as unchecked."], "vertical_ionisation_energy_eV": {"ωB97M-V": 8.65, "PBE0-D3(BJ)": 8.9, "r²SCAN-D4": 8.91, "B2GP-PLYP-D3(BJ)": 8.77, "CCSD(T)": 8.77}, "Hartree–Fock_orbitals_[binding_eV,kinetic_eV,electrons]": [[9.9, 27.2, 1, "moved to the ionisation energy"], [12.9, 25.0, 2], [13.1, 23.8, 2], [14.1, 21.9, 1], [14.4, 21.2, 2], [15.3, 21.3, 1], [15.8, 25.8, 1], [16.3, 25.7, 1], [18.2, 26.6, 1], [19.0, 27.4, 1], [30.5, 15.7, 2], [31.5, 16.0, 2], [210.3, 296.9, 2]], "BEB_cross_section_Å²": {"10 eV": 0.14, "12 eV": 0.346, "15 eV": 0.989, "20 eV": 2.85, "30 eV": 5.45, "50 eV": 7.5, "70 eV": 7.86, "100 eV": 7.55, "200 eV": 5.84, "500 eV": 3.35, "1000 eV": 2.01}, "its_peak": {"eV": 70, "Å²": 7.86}, "BEB_rate_coefficient_for_Maxwellian_electrons_m³_per_s": {"kT = 2 eV": {"value": 2.1e-16, "with_the_methods'_highest_and_lowest_ionisation_energies": [1.9e-16, 2.1e-16]}, "kT = 3 eV": {"value": 1.6e-15, "with_the_methods'_highest_and_lowest_ionisation_energies": [1.5e-15, 1.6e-15]}, "kT = 5 eV": {"value": 1e-14, "with_the_methods'_highest_and_lowest_ionisation_energies": [9.9e-15, 1e-14]}, "kT = 10 eV": {"value": 5.4e-14, "with_the_methods'_highest_and_lowest_ionisation_energies": [5.3e-14, 5.4e-14]}}, "on_G₀W₀'s_levels": {"G₀W₀_levels_[binding_eV,kinetic_eV,electrons,make-up]": [[9.0, 27.5, 1, "34% B 2p, 33% Cl 3p"], [12.4, 25.3, 2, "99% Cl 3p"], [12.7, 24.1, 2, "100% Cl 3p"], [13.6, 21.8, 1, "85% Cl 3p"], [13.9, 21.3, 2, "79% Cl 3p"], [14.2, 21.4, 1, "74% Cl 3p, 20% B 2p"], [15.2, 26.0, 1, "81% Cl 3p"], [15.5, 25.9, 1, "81% Cl 3p"], [17.2, 27.2, 1, "67% Cl 3p"], [17.7, 27.8, 1, "62% Cl 3p, 21% B 2s"], [26.1, 15.9, 2, "78% Cl 3s, 21% B 2p"], [27.0, 16.2, 2, "75% Cl 3s"], [189.6, 296.5, 2, "100% B 1s", "DFT's"]], "BEB_cross_section_Å²": {"10 eV": 0.0909, "12 eV": 0.279, "15 eV": 1.11, "20 eV": 3.18, "30 eV": 5.97, "50 eV": 8.14, "70 eV": 8.48, "100 eV": 8.1, "200 eV": 6.22, "500 eV": 3.55, "1000 eV": 2.13}, "its_peak": {"eV": 68, "Å²": 8.48}, "BEB_rate_coefficient_for_Maxwellian_electrons_m³_per_s": {"kT = 2 eV": 2e-16, "kT = 3 eV": 1.6e-15, "kT = 5 eV": 1.1e-14, "kT = 10 eV": 5.9e-14}, "agreement": "Its first level, at 9.02 eV, is 4% above ωB97M-V's vertical ionisation energy. Its peak is 8% above that on Hartree–Fock's levels, and its rate at kT = 3 eV is 3% above theirs."}, "in_ωB97M-V": {"dipole_moment_D": 0.27, "mean_polarisability_Å³": 6.74}, "atoms_in_ωB97X-D3(BJ)_Å": "B 0.000 0.000 0.000; Cl -1.617 -0.345 0.484; Cl 0.952 -0.986 -1.044", "run_times": ["ωB97X-D3(BJ) relaxations of a neutral species, with its vibrations, and its single points in four functionals and with spin–orbit coupling, and its ions at that structure, its Hartree–Fock orbitals and its dipole in small fields, in PySCF (3 atoms): 131 s on 4 vCPUs (AMD EPYC).", "ωB97X-D3(BJ) single points of a neutral and its cation, with the neutral's Hartree–Fock orbitals and G0W0 levels, in PySCF (3 atoms): 27 s on 4 vCPUs (AMD EPYC)."]}